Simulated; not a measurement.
{"formula": "Ta6NbW", "space_group": "Cmmm", "property": "electric field gradients and quadrupole couplings", "method": {"name": "r²SCAN", "program": "dft", "known_error": "In our tests on 74 crystals, 83 quadrupole couplings of various elements lay typically 10% from the measured ones, and within 25% four times in five, though small ones can be far off."}, "notes": ["The gradients are for atoms at rest. Vzz is the tensor's principal value of largest size. A coupling is the size of eQVzz/h, for the isotope's tabulated quadrupole moment Q (Stone, IAEA, INDC(NDS)-0833, 2021). A site's number counts its element's sites in the structure's order.", "Spin–orbit coupling is left out, which can move the gradients at and beside Ta and W. In our tests it moved some heavy elements' by next to nothing, and Bi's in Bi₂Se₃ by over half.", "We haven't compared a gradient at W with measurement, so the known error doesn't cover it."], "caution": "Some of these results are doubtful; see the notes after them.", "structure": {"cell": {"a": 6.578, "b": 9.286, "c": 4.642}, "sites": [["Ta", "4e", 0.25, 0.25, 0], ["Ta", "4h", 0.2551, 0, 0.5], ["Ta", "4j", 0, 0.2487, 0.5], ["Nb", "2a", 0, 0, 0], ["W", "2b", 0.5, 0, 0]], "relaxed_in": "r²SCAN", "starting_structure": "a calculated one from the Alexandria database"}, "values": {"sites": {"Ta1": {"Vzz_1e21_V_per_m2": -7.54, "asymmetry": 0.41, "isotope": "181Ta", "quadrupole_coupling_size_MHz": 578, "highest_NQR_line_MHz": 122}, "Ta2": {"Vzz_1e21_V_per_m2": -2.72, "asymmetry": 0.9, "isotope": "181Ta", "quadrupole_coupling_size_MHz": 209, "highest_NQR_line_MHz": 40.8}, "Ta3": {"Vzz_1e21_V_per_m2": null}, "Nb": {"Vzz_1e21_V_per_m2": -0.76, "asymmetry": 0.44, "Vzz_axis": "along b", "isotope": "93Nb", "quadrupole_coupling_size_MHz": 5.89, "highest_NQR_line_MHz": 0.967}, "W": {"Vzz_1e21_V_per_m2": 1.93, "asymmetry": 0.28}}}, "ground_state": {"method": "r²SCAN", "program": "dft", "energy_above_hull_meV_per_atom": 20, "magnetic_order": "none"}, "notes_on_the_results": {"notes": ["In 10²¹ V/m², Vzz comes out as −0.8 (asymmetry 0.23) at Ta3. That isn't given as a value, since it changes much with the k-points.", "At Nb, a coarser mesh of k-points changes the gradient by 15%.", "By Löwdin's projections, Nb's d orbitals hold 4.42 electrons, and dxy + dx²−y² − (dxz + dyz)/2 − dz² is −0.01, with z along the axis of Vzz. These counts move charge from anions to cations, so they compare only between sites with like neighbours, and to about 0.03 electron. A positive imbalance makes Vzz more positive, but uneven p orbitals, which aren't counted, often outweigh it.", "At Ta1, Ta2 and W, a coarser mesh of k-points may change the gradient by up to a quarter, or by 0.04 × 10²¹ V/m² where it is small.", "Where the asymmetry is near 1, Vzz's sign and axis say little."]}, "run_times": {"this_property": ["r²SCAN single point with electric field gradients, 2 runs (8 atoms): 10 s (1,408 k-points) and 17 s (2,808 k-points) on 16 vCPUs (AMD EPYC).", "r²SCAN single point (8 atoms, 648 k-points): 29 s on 4 vCPUs (AMD EPYC).", "Together these used 9.1 vCPU-minutes."]}}